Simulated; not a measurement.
{"formula": "La4Ti3O12", "space_group": "P-1", "property": "electronic permittivity and Born charges", "method": {"name": "HSE06 perturbation theory, with the ions held, on the structure from r²SCAN", "program": "dft", "known_error": "In our tests of HSE06 on 19 crystals without moments, the electronic permittivity was typically 2% from the measured one, and at worst 35% too low."}, "notes": ["The indices and the reflectance, at normal incidence, hold well below the gap and above the vibrations, and the polarisability is by Clausius and Mossotti's relation. A single permittivity is a mean over directions, and the single index and the reflectance follow from the mean electronic permittivity. The principal indices are listed lowest first, and the birefringence is their spread.", "Tensors have x along a and y in the plane of a and b, and a Born tensor is that of the atom at its site's listed position, with a row for each direction of the field. An element's sites are numbered in the structure's order.", "The remaining notes are on the crystal's structure and ground state.", "The gap in r²SCAN is typically 20 to 30% too narrow, by our tests."], "caution": "Some of these results are doubtful; see the notes after them.", "structure": {"cell": {"a": 5.537, "b": 5.646, "c": 7.913, "alpha": 91.42, "beta": 90.72, "gamma": 90.51}, "sites": [["La", "2i", 0.0113, 0.5392, 0.2678], ["La", "2i", 0.4891, 0.069, 0.2729], ["Ti", "1a", 0, 0, 0], ["Ti", "1b", 0, 0, 0.5], ["Ti", "1e", 0.5, 0.5, 0], ["O", "2i", 0.0777, 0.0104, 0.7569], ["O", "2i", 0.176, 0.2864, 0.4653], ["O", "2i", 0.2194, 0.2765, 0.0457], ["O", "2i", 0.2731, 0.7849, 0.0469], ["O", "2i", 0.2837, 0.8242, 0.4575], ["O", "2i", 0.412, 0.5158, 0.7732]], "relaxed_in": "r²SCAN", "starting_structure": "a calculated one from the Materials Project"}, "values": {"electronic_permittivity": 4.84, "refractive_index": 2.2, "principal_refractive_indices": [2.152, 2.204, 2.245], "birefringence": 0.094, "reflectance_below_the_gap": 0.141, "electronic_polarisability_Å3_per_formula_unit": 33.1, "electronic_permittivity_tensor": [[4.85, 0.01, 0.01], [0.01, 4.81, -0.2], [0.01, -0.2, 4.86]], "born_charges_e": [{"site": "La1", "mean": 4.26, "tensor": [[3.82, -0.08, 0.14], [-0.21, 4.64, -0.07], [0.48, -0.1, 4.34]]}, {"site": "La2", "mean": 4.2, "tensor": [[4.77, 0.49, -0.13], [0.13, 3.6, -0.35], [-0.32, -0.62, 4.24]]}, {"site": "Ti1", "mean": 6.17, "tensor": [[6.17, 0.28, 0.33], [-0.17, 6.22, -0.24], [-0.06, -0.08, 6.13]]}, {"site": "Ti2", "mean": 5.2, "tensor": [[4.96, -0.5, -0.28], [0.73, 5.16, -0.2], [-0.57, -0.33, 5.49]]}, {"site": "Ti3", "mean": 5.74, "tensor": [[6.07, -0.4, 0.23], [0, 5.78, -0.77], [0.18, -0.24, 5.37]]}, {"site": "O1", "mean": -2.9, "tensor": [[-2.3, 0.19, 0.23], [0.16, -1.95, 0.14], [0.26, 0.18, -4.44]]}, {"site": "O2", "mean": -2.78, "tensor": [[-1.99, -0.07, 0.27], [-0.1, -3.45, 0.5], [0.4, 0.52, -2.88]]}, {"site": "O3", "mean": -2.95, "tensor": [[-3.34, -1.27, -0.02], [-1.29, -3.51, -0.08], [-0.06, -0.12, -1.99]]}, {"site": "O4", "mean": -2.91, "tensor": [[-3.42, 1.28, 0.03], [1.33, -3.39, 0.07], [0.03, -0.01, -1.91]]}, {"site": "O5", "mean": -2.73, "tensor": [[-3.28, -0.01, 0.05], [-0.02, -2.09, -0.04], [0.26, -0.01, -2.81]]}, {"site": "O6", "mean": -2.77, "tensor": [[-2.85, -0.22, -0.7], [-0.28, -2.41, 0.44], [-0.81, 0.47, -3.03]]}]}, "ground_state": {"method": "r²SCAN", "program": "dft", "energy_above_hull_meV_per_atom": 84, "magnetic_order": "none"}, "notes_on_the_results": {"notes": ["The structure's stability wasn't tested in HSE06. In r²SCAN a vibration at Γ is imaginary, at 188i cm⁻¹.", "The remaining notes are on the crystal's structure and ground state.", "Another structure of this formula, a measured one (COD 1526720) in space group R-3, lies 75 meV per atom below the crystal."]}, "run_times": {"this_property": ["HSE06 single point (19 atoms, 24 k-points): 17 s on 16 vCPUs (Intel Xeon).", "HSE06 DFPT permittivity and Born charges with their ground state (19 atoms, 24 k-points, further k-points of its own for the field's response): 70 s on 16 vCPUs (AMD EPYC).", "Together these used 23 vCPU-minutes."]}}